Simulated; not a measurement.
{"formula": "Ge3O4", "space_group": "P4_2/mbc", "property": "point defect", "of": {"defect": "F on O's site", "site": ["O", "8g", 0.3317, 0.8317, 0.25]}, "method": {"name": "r²SCAN supercell at one k-point, searched from several starting structures in PBEsol, corrected for its size, and set against HSE06's band edges", "program": "VASP 6.6.1, with our DFT code for the band edges and the permittivity, and pydefect 0.10.1 for the correction"}, "notes": ["The remaining notes are on the crystal's structure and ground state.", "The gap in r²SCAN is typically 20 to 30% too narrow, by our tests."], "caution": "Some of these results are doubtful; see the notes after them.", "structure": {"cell": {"a": 8.042, "c": 5.641}, "sites": [["Ge", "4d", 0, 0.5, 0.25], ["Ge", "8h", 0.148, 0.1674, 0], ["O", "8g", 0.3317, 0.8317, 0.25], ["O", "8h", 0.1023, 0.6203, 0]], "relaxed_in": "r²SCAN", "starting_structure": "a guess, made by putting other elements into another crystal's structure, and relaxing or resizing it with learned potentials"}, "values": {"host_band_gap_eV": 3.18, "stable_charges": [1, -1], "transition_levels": [{"charges": "+1/-1", "above_valence_band_eV": 1.94, "below_conduction_band_eV": 1.23}], "formation_energy_with_fermi_level_at_valence_band_top_eV": {"+1": -0.63, "0": 1.63, "-1": 3.26}, "formation_energy_with_fermi_level_in_mid_gap_eV": 0.96, "growth_for_these_energies": {"favours_the_defect": "most", "chemical_potentials_from_elements_at_0_K_eV": {"F": -3.28, "O": -2.73}, "in_equilibrium_with": ["the phases into which the crystal would decompose, in its place", "elemental Ge", "solid GeO₂ from the Materials Project", "solid Ge₅F₁₂ from the Materials Project"]}, "capture_of_a_carrier": {"charge_before": -1, "captures": "hole", "zero_phonon_line_eV": 1.63, "relaxation_energy_eV": 1.22, "mean_phonon_energy_meV": 40, "huang_rhys_factor": null, "classical_barrier_to_nonradiative_capture_eV": 0.03, "emission_peak_if_radiative_eV": null, "emission_width_at_300_K_eV": null}}, "ground_state": {"method": "r²SCAN", "program": "our DFT code", "energy_above_hull_meV_per_atom": 100, "magnetic_order": "none"}, "notes_on_the_results": {"notes": ["Charges from +1 to −1 were calculated, in a supercell of 56 atoms whose images lie 9.8 Å apart. There, at one mean-value k-point, away from Γ, VASP relaxed 13 defect structures with PBEsol, and then, with r²SCAN, the best at each charge that the defect held. A relaxation stops, often at its first step in the second functional, once it is predicted to gain under 4 meV more in the first or 8 meV in the second, and that gain is counted. One that runs out of steps may have up to 50 meV left. The size correction (after Kumagai and Oba) uses a static permittivity of 12.1 to 15.7 by axis. Of two sites it is on the one that is lowest at a charge of +1, by 0.15 eV in PBEsol. Its other charges were started only there, and on another site its levels may differ.", "Aligned by the mean electrostatic potential, HSE06's valence-band top lies 0.34 eV below r²SCAN's, and its conduction-band bottom 0.37 eV above r²SCAN's, whose gap is 2.47 eV with the supercell's settings. Unless it is said below, a deep level stays put while those edges move, so its depth changes by that edge's shift.", "The level (+1/−1) takes more than one electron at once (negative U), and there the charge 0 lies 0.32 eV higher.", "At a charge of +1, it has 3 Ge at 2.09 to 2.17 Å, where O had 3 Ge at 1.91 to 1.94 Å. At a charge of −1, it has 2 Ge at 1.93 to 2.21 Å, where O had 3 Ge at 1.91 to 1.94 Å (of which 1 Ge is now 2.79 Å away), and lies 1.3 Å off the site.", "These energies put the crystal 100 meV per atom above its competing phases of other formulas, so it is taken as level with them, which narrows the chemical potentials' range or fixes them.", "At a charge of −1 the defect can capture a hole from the valence-band top, which frees 1.63 eV. The atoms then move, by 9.8 amu^½ Å in mass-weighted distance, and give 1.22 eV to phonons, so the emission peaks at 0.40 eV. Of that relaxation, 0.26 eV is the correction for the cell's size, mostly for the ions' polarisation beyond it. The motion and its forces are only those within the cell. By the forces that set off that motion, the phonons' mean energy is 40 meV, and so the Huang–Rhys factor is 31. That makes the band 0.52 eV wide at half its height in the cold, and 0.65 eV at 300 K. The two states' parabolas cross 0.03 eV up, which is the classical barrier to capture without light. Any error in HSE06's gap passes into these energies. This capture is at the level (0/−1), 1.63 eV above the valence-band top and 1.55 eV below the conduction-band bottom. That isn't among the levels above, since the state at a charge of 0 misses being stable by 0.32 eV where it comes nearest. In that state, with one unpaired electron and 53% of the atoms' spin on one Ge, it has 2 Ge at 2.02 Å, where O had 3 Ge at 1.91 to 1.94 Å (of which 1 Ge is now 2.58 Å away). Stiff modes rule the phonons' mean energy, and far softer ones the atoms' motion, so that Huang–Rhys factor can't be trusted. By these energies so much of what the capture frees goes to phonons that it would hardly give light, so its peak and width are only for information. The hole is taken from its band's edge, though by this method it first traps itself in this crystal, by perhaps 0.22 eV, which would lower the zero-phonon line by as much. In our tests in GaN, this method's emission peaks were 0.15 to 0.9 eV too low.", "F₂ and O₂ are taken as no richer than at 1000 K and 1 bar, and all else is at 0 K. With the Fermi level less than 0.63 eV above the valence-band top its energy is below zero, so it would form until it had pushed the Fermi level back. No growth is in equilibrium with so unstable a crystal. Its own atoms' chemical potentials are on average 0.10 eV higher than those that are used, and one element's may be many times that, which would shift the formation energies, but not the levels.", "Only the nearest neighbours are listed, so longer bonds may be left out. HSE06 often makes so wide a gap too narrow, by a few tenths of an eV or, in the widest, by over 2 eV, so levels may lie further from one edge or both than is given, and one just inside the true gap may be missed. The edges' error also passes into the formation energies of charged states, and of those with a shallow or localised carrier.", "The remaining notes are on the crystal's structure and ground state.", "The crystal's relaxation began in space group Pbam with 28 atoms in the primitive cell, and ended within 0.03 Å of the higher symmetry of space group P4_2/mbc.", "Learned potentials relaxed some other structures of this formula and put them higher, and DFT didn't calculate them, so one may still be lower."], "on_the_method": {"known_error": "Twenty donors' levels were 0.15 eV from measured ones on average, but the seven deeper than 0.1 eV were 0.4 off and the worst 1.4; formation energies were 0.5 eV off for Schottky and Frenkel pairs, nearly all in halides, and a like calculation of neutral oxygen vacancies was 0.8 eV off."}}, "run_times": {"this_property": ["Our DFT code, r²SCAN single point (28 atoms, 24 k-points): 12 s on 4 vCPUs (Intel Xeon).", "Our DFT code, HSE06 single point with band energies (28 atoms, 36 k-points, bands at 1 k-point): 1.7 min on 16 vCPUs (Intel Xeon).", "Our DFT code, r²SCAN single point with band energies (28 atoms, 54 k-points, bands at 4 k-points): 13 s on 4 vCPUs (Intel Xeon).", "Our DFT code, r²SCAN DFPT Γ-point phonons, permittivity and Born charges with their ground state (28 atoms, 48 k-points, further k-points of its own for the field's response): 97 s on 16 vCPUs (AMD EPYC).", "pydefect, finite-size charge corrections, 17 runs: 1 to 3 s each on 4 vCPUs (AMD EPYC), summing to 33 s.", "Its runs, timed or not, include those on the perfect crystal, and any on an element, but not those behind its hull of competing phases."]}}